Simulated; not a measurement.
{"formula": "YMg4Ag5", "space_group": "P4/mmm", "property": "relaxed structure and formation energy", "method": {"name": "r²SCAN", "program": "dft", "known_error": "On alloys and other crystals with few anions or none in our tests, it missed measured formation enthalpies by 0.05 eV per atom and volumes by 1.5% on average. Its competing phases and elements may have used any of our builds. Put on one zero, their energies agreed within 0.13 meV per atom in nine of ten, but about one magnetic run in fifty ended in another state."}, "notes": ["A learned potential took the relaxation's first steps, and DFT finished it. No distortion of lower symmetry was looked for, except any that an order of spins or orbitals brings, so the crystal may be unstable against one.", "The hull is built from a list of measured and predicted phases of these elements, in the same method. Most of those were relaxed by a learned potential and then loosely by DFT, which in a few left the potential's cell as it was.", "In our tests the cohesive energies of 22 transition metals missed by 0.4 eV per atom on average, and a compound carries its elements' errors in proportion.", "The states at the Fermi level are averaged over about 0.1 eV.", "A label such as Mg1 counts that element's sites, in the structure's order.", "The formation energy is relative to hcp Y (ferromagnetic in r²SCAN, unlike the real metal; the moments lower that metal by about 40 meV per Y atom), hcp Mg and fcc Ag.", "Our list of phases has no other structure of this formula, so none was compared."], "values": {"formation_energy_eV_per_atom": -0.219, "energy_above_hull_meV_per_atom": 25, "cohesive_energy_eV_per_atom": 2.75, "band_gap_eV": 0.0, "states_at_fermi_level_per_eV_per_atom": 0.36, "unenhanced_sommerfeld_coefficient_mJ_per_K2_per_mol_of_atoms": 0.85, "density_g_per_cm3": 6.27, "volume_Å3_per_atom": 19.21, "magnetic_order": "none", "dimensions_of_bonding": 3, "is_polar": false, "nearest_neighbours_Å": {"Mg–Ag": 2.86, "Y–Ag": 3.13}, "neighbours": {"Y": "8 Ag at 3.13 Å and 4 Y at 3.36 Å", "Mg1": "8 Ag (4 at 2.86 and 4 at 2.89 Å) and 5 Mg (1 at 3.26 and 4 at 3.36 Å)", "Mg2": "8 Ag at 2.87 Å and 6 Mg (1 at 3.23, 1 at 3.26 and 4 at 3.36 Å)", "Ag1": "8 Mg at 2.87 Å and 6 Ag (2 at 3.23 and 4 at 3.36 Å)", "Ag2": "4 Mg at 2.86 Å, 4 Y at 3.13 Å and 5 Ag (1 at 3.24 and 4 at 3.36 Å)", "Ag3": "8 Mg (4 at 2.87 and 4 at 2.89 Å) and 6 Ag (1 at 3.23, 1 at 3.24 and 4 at 3.36 Å)"}, "shortest_distances_of_other_pairs_Å": {"Y–Mg": 3.62}, "lowest_mixture_of_other_formulas": [{"formula": "MgAg", "space_group": "Pm-3m", "share_of_atoms": 0.6, "formation_energy_eV_per_atom": -0.211, "structure_is_from": "the Materials Project"}, {"formula": "YMgAg2", "space_group": "Fm-3m", "share_of_atoms": 0.4, "formation_energy_eV_per_atom": -0.294, "structure_is_from": "the Materials Project"}], "energy_above_that_mixture_meV_per_atom": 25}, "structure": {"cell": {"a": 3.363, "c": 16.986}, "sites": [["Y", "1a", 0, 0, 0], ["Mg", "2g", 0, 0, 0.2131], ["Mg", "2g", 0, 0, 0.4051], ["Ag", "1d", 0.5, 0.5, 0.5], ["Ag", "2h", 0.5, 0.5, 0.1194], ["Ag", "2h", 0.5, 0.5, 0.3101]], "relaxed_in": "r²SCAN", "before_relaxation": {"source": "a calculated one from the Alexandria database", "space_group": "P4/mmm", "cell": {"a": 3.421, "c": 16.827}, "sites": [["Y", "1a", 0, 0, 0], ["Mg", "2g", 0, 0, 0.2123], ["Mg", "2g", 0, 0, 0.4047], ["Ag", "1d", 0.5, 0.5, 0.5], ["Ag", "2h", 0.5, 0.5, 0.1192], ["Ag", "2h", 0.5, 0.5, 0.3094]]}}, "notes_on_the_results": {"notes": ["The relaxed crystal is itself among the listed phases, one from Alexandria.", "No lower state came from starting with parallel or opposed spins."]}, "run_times": {"relaxation_and_ground_state": ["The learned potential PET-MAD, first guess at the structure, which DFT may not use (10 atoms): 13 s on 4 vCPUs (AMD EPYC).", "r²SCAN single point, 6 runs (10 atoms): from 13 s (50 k-points, spin-polarised) to 21 s (256 k-points, spin-polarised, light settings) on 4 vCPUs (AMD EPYC), summing to 1.7 min.", "r²SCAN single point, 4 runs (20 atoms, 128 k-points, spin-polarised, light settings): 13 to 19 s each on 16 vCPUs (AMD EPYC), summing to 59 s.", "r²SCAN relaxation (10 atoms, 256 k-points, 5 steps): 10 s on 16 vCPUs (AMD EPYC).", "r²SCAN single point with band energies (10 atoms, 256 k-points, bands at 141 k-points): 10 s on 16 vCPUs (AMD EPYC).", "Together these used 29 vCPU-minutes."]}}